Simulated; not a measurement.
{"formula": "Cs2Br3Cl6", "space_group": "C2/c", "property": "a calculation that gave no result", "of": {"calculation": "a fit to the energies of spin orders", "settings": {"transition": "Curie"}}, "method": {"name": "a fit to the energies of spin orders, for the crystal as relaxed in r²SCAN+rVV10", "program": "The DFT code for the ground state"}, "notes": ["The remaining notes are on the crystal's structure and ground state.", "r²SCAN+rVV10 can choose the wrong magnetic order, or give one to a crystal that really has none."], "caution": "The crystal's structure or ground state is in some doubt; see the notes after the results.", "structure": {"cell": {"a": 19.589, "b": 5.026, "c": 15.146, "beta": 102.37}, "sites": [["Cs", "8f", 0.1408, 0.258, 0.0106], ["Br", "4e", 0, 0.253, 0.25], ["Br", "8f", 0.1602, 0.4966, 0.7646], ["Cl", "8f", 0.0259, 0.2516, 0.41], ["Cl", "8f", 0.1, 0.2338, 0.6458], ["Cl", "8f", 0.2181, 0.7563, 0.8929]], "relaxed_in": "r²SCAN+rVV10", "starting_structure": "a calculated one from the Alexandria database"}, "ground_state": {"method": "r²SCAN+rVV10", "program": "dft", "energy_above_hull_meV_per_atom": 72, "magnetic_order": "ferromagnetic", "kind_of_order_is_decided_in_this_method": false}, "notes_on_the_results": {"notes": ["The calculation in r²SCAN+rVV10 gave no ordering temperature. The couplings were to be fitted to the energies of collinear orders. 14 runs were made, in cells of up to 44 atoms, of which 8 are left out, for moments that changed their sizes or directions. The k-meshes have 18 to 36 points. That leaves too few to fix the couplings, so there are no values. Spins that turn over or change size with their order don't follow a Heisenberg model.", "The remaining notes are on the crystal's structure and ground state.", "The crystal's relaxation moved far from the starting structure.", "The magnetic order is undecided, since the lowest states are too close to rank with confidence.", "The gap depends on the order: in r²SCAN+rVV10 and on the same k-points, another state, with opposed spins and no net moment, has a gap that is 0.09 eV wider.", "In r²SCAN+rVV10, a gap as narrow as this crystal's is often half the real one, or less."]}, "run_times": {"this_calculation": ["r²SCAN+rVV10 single point, 14 runs (spin-polarised): from 17 s (22 atoms, 36 k-points) to 93 s (44 atoms, 18 k-points) on 16 vCPUs, summing to 11 min."]}}